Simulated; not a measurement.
{"material": "amorphous SiO₂/largely crystalline HfO₂ with an oxide layer of 50% P and 50% Y", "family": "dipole layers between amorphous silica and largely crystalline hafnia", "design": {"dopant": "P", "codopant": "Y", "share": 50}, "added_cations_1e14_per_cm2": {"P": 3.63, "Y": 3.63}, "method": "Learned potentials made this structure. NEP89 quenched the two films, and PET-MAD relaxed them, and then, with every mass set to 25 u, melted the middle of the stack at 5000 K, held it at 3200 K for 4.5 ps, cooled it to 1400 K in 9 ps and then to 100 K, and relaxed it. r²SCAN at 500 eV (PAW, Γ point, dipole correction) then relaxed it for up to 12 steps, towards 0.12 eV/Å. Atoms tagged 0 stayed where the potentials put them, and those tagged 2 moved as one body. A threshold shift is the vacuum step of a blank, which is the same stack with a layer of HfO₂, less this stack's. In trials with P alone, no chain of bonds joined the silica to the hafnia in 3 of 16 cells. The shift of such a cell is that of two separate faces with the oxide between them, and not of a bonded gate stack.", "check_against_measurements": "This method missed its check: for six elements, differences between mean shifts were 0.32 V off, where 0.25 was allowed and predicting no change gives 0.44. That supports a large change's direction, and not its size. The other quantities are unchecked. No measured shift was compared for P. Measured with Y alone, in other stacks: −0.14 V for 0.1 nm of its oxide, and −0.22 V for 0.7 nm (Zheng et al., IEEE Transactions on Electron Devices, 2022).", "limits": "There is no silicon channel, gate metal or fixed charge, and the layer was put at the interface by hand. The potentials have no explicit long-range electrostatics. PET-MAD's energies favour large dipoles more than r²SCAN's do, so it probably exaggerates differences between layers. The slab's free faces can set its gap.", "note": "This is one small glass. Its step scatters by about 0.8 V from glass to glass, so only the mean of many is a prediction. A state's shares are as the DFT code divides it among the atoms, and another division would give other shares.", "caution": "Some of these results are doubtful; see the notes after them.", "zero_of_the_shifts": "The blank only adds HfO₂ to HfO₂, which should shift nothing, yet its vacuum step lies 0.26 ± 0.05 V from that of the stack with no layer, for an unknown cause. So the zero of these shifts is unsure by about that much, and those from the blank were mostly more negative than the measured ones.", "threshold_shift_of_all_cells_V": {"mean": -0.352, "standard_error": 0.103, "cells": 126, "mean_from_the_stack_with_no_layer": -0.091}, "r2SCAN": {"vacuum_step_hafnia_less_silica_eV": 0.531, "slab_gap_eV": 3.51, "highest_filled_state_shares": {"Si": 0.0, "O": 0.95, "Hf": 0.05, "Y": 0.0, "P": 0.0}, "lowest_empty_state_shares": {"Si": 0.18, "O": 0.67, "Hf": 0.01, "Y": 0.14, "P": 0.0}, "threshold_shift_V": -2.552, "largest_force_left_eV_per_angstrom": 0.115, "dopants": {"P": {"effective_coordination_number": 3.97, "oxygen_bond_angstrom": 1.539, "share_of_its_oxygens_on_Si": 0.07, "share_of_its_oxygens_on_Hf": 0.47}, "Y": {"effective_coordination_number": 4.85, "oxygen_bond_angstrom": 2.238, "share_of_its_oxygens_on_Si": 0.33, "share_of_its_oxygens_on_Hf": 0.48}}, "Si_O_Si_bridges": 44, "oxygens_on_one_Si": 8, "O_O_bonds": 0}, "structure_from_the_learned_potentials": {"cell_angstrom": [10.5, 10.5, 30.0], "elements": "Si O O Si O O Si O O O O O O O O O O O Si Si O Si O O O O Si Si O O Si O O Si Si O Si O Si Si O O O O Si Si O O O O O O O Si Si O O O Si Si Si O O Si O O O Si O O O Si O Hf Hf O Hf O O O Hf O O Hf O O O O O O Hf Hf Hf O O O O Hf O Hf Hf O O Hf Hf O O Hf O Hf Hf O Hf O Hf O Hf O O O O O Hf O O Hf O O O Hf O O O O O O O O O O O Hf O Hf O O Y P Y O O Y O O P P P O O O O O Y O O O O O", "tags": "110110010111001001101111011001000100010100000111100100100011011010001010111222122112212221121211222211121221122221121111221122121121211221221112111111111111111111111111", "positions_angstrom": [[5.274, 9.481, 11.145], [3.588, 6.817, 9.816], [6.627, 9.704, 5.552], [0.212, 0.897, 11.396], [7.656, 6.516, 12.216], [6.718, 4.893, 7.746], [4.509, 2.993, 8.459], [5.891, 2.904, 9.298], [7.6, 8.615, 7.844], [1.658, 0.859, 12.11], [5.209, 5.644, 11.544], [6.605, 9.352, 10.225], [5.556, 5.339, 5.408], [1.045, 4.351, 6.069], [4.119, 9.945, 10.095], [8.348, 3.036, 8.409], [1.243, 9.675, 5.683], [7.428, 4.534, 10.462], [1.001, 6.28, 11.298], [0.204, 8.68, 6.459], [4.598, 8.105, 11.887], [9.815, 0.589, 14.306], [4.104, 2.716, 15.534], [0.95, 7.621, 10.363], [4.457, 6.346, 7.528], [9.637, 1.001, 12.649], [3.94, 6.674, 11.377], [7.862, 9.688, 6.629], [9.864, 2.401, 6.372], [0.739, 4.955, 10.366], [4.021, 10.445, 8.568], [7.293, 3.114, 5.961], [2.915, 6.08, 5.435], [1.02, 3.385, 10.043], [3.371, 5.82, 8.591], [4.822, 3.277, 6.879], [7.117, 3.914, 8.989], [0.079, 10.158, 10.397], [1.555, 5.878, 6.325], [6.748, 5.92, 11.037], [3.652, 4.265, 9.008], [3.831, 10.454, 5.448], [1.917, 5.953, 7.906], [3.85, 1.557, 8.658], [6.113, 4.17, 6.407], [2.304, 2.33, 12.486], [6.728, 6.882, 9.739], [10.347, 6.354, 12.408], [8.833, 6.653, 14.524], [1.891, 1.73, 6.301], [5.171, 9.845, 7.587], [2.33, 3.046, 10.996], [8.015, 0.734, 7.117], [0.844, 2.901, 6.805], [8.935, 5.919, 13.1], [9.223, 9.119, 5.951], [2.683, 10.059, 7.733], [0.941, 3.118, 8.419], [10.488, 8.713, 9.653], [7.477, 8.279, 9.403], [2.395, 0.167, 6.246], [2.503, 6.266, 12.017], [0.55, 0.982, 15.298], [8.362, 2.306, 6.938], [4.485, 0.375, 14.87], [4.749, 7.971, 5.529], [0.517, 7.113, 6.067], [4.431, 6.442, 5.914], [8.989, 8.182, 9.94], [0.293, 8.938, 8.066], [10.407, 2.318, 10.638], [5.069, 9.499, 5.988], [2.539, 5.126, 15.32], [9.631, 2.241, 20.119], [0.484, 0.076, 17.272], [3.677, 9.164, 22.772], [4.794, 7.416, 23.061], [6.159, 0.413, 24.533], [5.237, 9.529, 18.385], [3.676, 5.669, 22.773], [4.792, 0.415, 23.058], [7.219, 3.635, 16.295], [7.703, 9.479, 19.414], [7.458, 9.158, 24.162], [3.677, 2.167, 22.771], [7.03, 7.057, 19.96], [8.927, 5.662, 22.773], [6.204, 2.159, 22.575], [8.602, 0.409, 24.584], [10.241, 7.504, 20.818], [8.534, 2.247, 16.782], [2.209, 9.163, 24.166], [8.791, 7.632, 19.256], [3.353, 3.917, 24.585], [4.181, 7.082, 14.853], [4.92, 3.829, 21.064], [8.602, 3.907, 24.582], [4.792, 3.918, 23.059], [8.607, 7.411, 24.59], [7.454, 2.158, 24.159], [8.988, 8.26, 15.591], [8.652, 1.665, 14.766], [8.155, 7.937, 17.389], [2.206, 2.165, 24.161], [3.57, 0.343, 18.42], [0.91, 3.915, 24.535], [8.929, 9.158, 22.772], [0.846, 9.319, 20.449], [2.903, 6.922, 16.978], [10.046, 7.41, 23.064], [10.042, 3.91, 23.059], [0.958, 9.154, 22.581], [7.457, 5.659, 24.162], [10.302, 9.317, 18.759], [5.977, 9.018, 20.395], [3.358, 7.417, 24.592], [5.835, 2.262, 20.299], [10.093, 1.573, 18.204], [9.015, 10.347, 16.63], [4.701, 5.284, 16.577], [6.205, 9.157, 22.577], [6.165, 7.411, 24.535], [7.105, 9.806, 17.444], [3.436, 5.543, 19.738], [6.16, 3.913, 24.533], [2.206, 5.666, 24.164], [10.238, 0.425, 20.928], [0.954, 2.159, 22.577], [5.159, 0.386, 20.809], [5.529, 3.502, 17.187], [6.205, 5.66, 22.577], [6.028, 2.254, 14.003], [0.955, 5.659, 22.579], [10.283, 3.917, 20.92], [7.732, 2.028, 20.194], [3.353, 0.416, 24.583], [8.926, 2.158, 22.769], [6.964, 9.028, 15.471], [0.915, 7.41, 24.54], [0.911, 0.415, 24.534], [4.646, 2.046, 18.578], [5.278, 5.634, 20.243], [4.75, 7.557, 20.944], [10.043, 0.409, 23.06], [10.106, 3.998, 16.414], [3.819, 2.032, 13.047], [1.714, 3.077, 15.78], [4.63, 1.817, 14.378], [7.85, 2.53, 12.939], [2.174, 1.332, 17.345], [6.888, 1.315, 17.388], [5.259, 8.965, 14.173], [1.504, 3.057, 13.638], [0.996, 4.263, 18.413], [10.073, 4.521, 17.894], [3.609, 6.052, 15.818], [1.776, 7.878, 17.452], [6.08, 4.254, 18.909], [1.595, 7.518, 18.918], [2.34, 9.323, 17.325], [2.469, 10.294, 19.902], [8.742, 4.338, 13.152], [1.374, 5.556, 20.247], [5.692, 10.264, 12.451], [9.727, 5.97, 18.281], [8.943, 3.647, 18.501], [9.662, 9.506, 14.19], [0.536, 7.94, 16.529]]}, "structure_after_r2SCAN": {"cell_angstrom": [10.5, 10.5, 30.0], "elements": "Si O O Si O O Si O O O O O O O O O O O Si Si O Si O O O O Si Si O O Si O O Si Si O Si O Si Si O O O O Si Si O O O O O O O Si Si O O O Si Si Si O O Si O O O Si O O O Si O Hf Hf O Hf O O O Hf O O Hf O O O O O O Hf Hf Hf O O O O Hf O Hf Hf O O Hf Hf O O Hf O Hf Hf O Hf O Hf O Hf O O O O O Hf O O Hf O O O Hf O O O O O O O O O O O Hf O Hf O O Y P Y O O Y O O P P P O O O O O Y O O O O O", "tags": "110110010111001001101111011001000100010100000111100100100011011010001010111222122112212221121211222211121221122221121111221122121121211221221112111111111111111111111111", "positions_angstrom": [[5.272, 9.477, 11.124], [3.578, 6.812, 9.815], [6.627, 9.704, 5.552], [0.061, 0.924, 11.342], [7.634, 6.584, 12.149], [6.718, 4.893, 7.746], [4.509, 2.993, 8.459], [5.894, 2.9, 9.293], [7.6, 8.615, 7.844], [1.497, 0.867, 12.07], [5.187, 5.626, 11.532], [6.631, 9.36, 10.237], [5.556, 5.339, 5.408], [1.045, 4.351, 6.069], [4.118, 9.916, 10.07], [8.348, 3.036, 8.409], [1.243, 9.675, 5.683], [7.409, 4.559, 10.444], [0.977, 6.291, 11.297], [0.204, 8.68, 6.459], [4.609, 8.098, 11.843], [9.616, 0.644, 14.22], [3.95, 2.867, 15.383], [0.94, 7.651, 10.377], [4.457, 6.346, 7.528], [9.45, 1.059, 12.539], [3.923, 6.668, 11.38], [7.862, 9.688, 6.629], [9.864, 2.401, 6.372], [0.729, 4.977, 10.34], [4.021, 10.445, 8.568], [7.293, 3.114, 5.961], [2.915, 6.08, 5.435], [0.971, 3.398, 10.03], [3.371, 5.82, 8.591], [4.822, 3.277, 6.879], [7.117, 3.914, 8.989], [-0.067, 10.177, 10.341], [1.555, 5.878, 6.325], [6.714, 5.943, 11.016], [3.652, 4.265, 9.008], [3.831, 10.454, 5.448], [1.917, 5.953, 7.906], [3.85, 1.557, 8.658], [6.113, 4.17, 6.407], [2.18, 2.327, 12.425], [6.654, 6.891, 9.706], [10.31, 6.342, 12.388], [8.764, 6.68, 14.475], [1.891, 1.73, 6.301], [5.171, 9.845, 7.587], [2.284, 3.004, 10.924], [8.015, 0.734, 7.117], [0.844, 2.901, 6.805], [8.876, 5.947, 13.063], [9.223, 9.119, 5.951], [2.683, 10.059, 7.733], [0.941, 3.118, 8.419], [10.452, 8.706, 9.651], [7.462, 8.262, 9.401], [2.395, 0.167, 6.246], [2.48, 6.274, 12.006], [0.396, 1.094, 15.119], [8.362, 2.306, 6.938], [4.404, 0.484, 14.884], [4.749, 7.971, 5.529], [0.517, 7.113, 6.067], [4.431, 6.442, 5.914], [8.978, 8.094, 9.899], [0.293, 8.938, 8.066], [10.323, 2.353, 10.575], [5.069, 9.499, 5.988], [2.315, 5.289, 15.173], [9.42, 2.462, 19.908], [0.326, 0.27, 17.112], [3.44, 9.402, 22.525], [4.557, 7.654, 22.814], [5.922, 0.651, 24.286], [5.077, 9.733, 18.132], [3.438, 5.908, 22.525], [4.555, 0.653, 22.811], [7.048, 3.84, 16.077], [7.518, 9.66, 19.213], [7.221, 9.396, 23.914], [3.44, 2.405, 22.523], [6.805, 7.257, 19.742], [8.69, 5.9, 22.526], [5.966, 2.397, 22.328], [8.365, 0.647, 24.336], [10.035, 7.717, 20.599], [8.35, 2.476, 16.585], [1.972, 9.401, 23.918], [8.583, 7.81, 19.083], [3.116, 4.155, 24.338], [3.993, 7.175, 14.635], [4.687, 4.059, 20.818], [8.365, 4.145, 24.335], [4.555, 4.156, 22.811], [8.37, 7.649, 24.342], [7.217, 2.396, 23.912], [8.89, 8.343, 15.466], [8.475, 1.77, 14.614], [7.984, 8.085, 17.219], [1.969, 2.403, 23.914], [3.415, 0.556, 18.209], [0.673, 4.154, 24.287], [8.692, 9.396, 22.525], [0.635, 9.541, 20.231], [2.763, 7.118, 16.787], [9.809, 7.648, 22.817], [9.805, 4.148, 22.812], [0.72, 9.392, 22.334], [7.22, 5.898, 23.914], [10.1, 9.492, 18.543], [5.763, 9.234, 20.167], [3.121, 7.656, 24.344], [5.628, 2.489, 20.097], [9.9, 1.766, 17.996], [8.905, 10.455, 16.382], [4.508, 5.441, 16.387], [5.968, 9.395, 22.33], [5.928, 7.649, 24.288], [6.964, 9.978, 17.242], [3.225, 5.754, 19.466], [5.923, 4.152, 24.286], [1.969, 5.904, 23.917], [10.018, 0.642, 20.684], [0.716, 2.397, 22.33], [4.906, 0.602, 20.537], [5.367, 3.694, 17.001], [5.967, 5.899, 22.329], [5.877, 2.349, 13.878], [0.718, 5.897, 22.332], [10.059, 4.159, 20.672], [7.519, 2.229, 19.93], [3.116, 0.655, 24.336], [8.689, 2.396, 22.522], [6.846, 9.13, 15.304], [0.678, 7.648, 24.293], [0.674, 0.653, 24.287], [4.488, 2.254, 18.345], [5.054, 5.854, 20.005], [4.522, 7.792, 20.694], [9.806, 0.648, 22.812], [9.935, 4.21, 16.19], [3.672, 1.976, 12.978], [1.53, 3.235, 15.659], [4.501, 1.9, 14.309], [7.688, 2.593, 12.795], [2.02, 1.539, 17.139], [6.753, 1.478, 17.16], [5.111, 9.061, 14.141], [1.387, 3.153, 13.501], [0.847, 4.404, 18.171], [9.927, 4.713, 17.672], [3.408, 6.197, 15.643], [1.642, 8.079, 17.263], [5.915, 4.462, 18.702], [1.469, 7.764, 18.736], [2.2, 9.516, 17.087], [2.215, 10.539, 19.623], [8.623, 4.375, 13.062], [1.156, 5.772, 20.012], [5.614, 10.319, 12.41], [9.631, 6.16, 18.108], [8.776, 3.864, 18.274], [9.515, 9.559, 14.013], [0.402, 8.08, 16.344]]}, "notes_on_the_results": {"known_limit": "The melt's height was fixed by an assumed volume for each oxide, mostly near its crystal's, so the added thickness largely repeats that input, and says little about which volumes suit a glass. Also, the blank's own HfO₂ opens about two Si–O–Si bridges a cell, and leaves about four more oxygens on one Si, so a gain in bridges against the blank needn't mean that a layer makes any. "}, "run_times": ["melt and quench of 2 cells with the learned potential PET-MAD, 64 runs (168 atoms): 2,067 to 4,628 s each on 4 vCPUs (AMD EPYC, Intel Xeon).", "r²SCAN relaxation, 128 runs (168 atoms): 126 to 1,154 s each on 16 vCPUs (AMD EPYC, Intel Xeon).", "HSE06 single point, 4 runs (168 atoms): 426 to 1,003 s each on 16 vCPUs (AMD EPYC, Intel Xeon)."]}